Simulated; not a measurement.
{"formula": "La2TiVO6", "space_group": "P2_1/c", "property": "relaxed structure and formation energy", "method": {"name": "r²SCAN+U (U = 1.4 eV on Ti and 1 eV on V)", "program": "dft", "known_error": "On oxides and halides with a U in our tests, it missed measured formation enthalpies by 0.03 eV per atom and volumes by 1% on average. Its competing phases and elements may have used any of our builds. Put on one zero, their energies agreed within 0.13 meV per atom in nine of ten, but about one magnetic run in fifty ended in another state."}, "notes": ["A learned potential took the relaxation's first steps, and DFT finished it. No distortion of lower symmetry was looked for, except any that an order of spins or orbitals brings, so the crystal may be unstable against one.", "The hull is built from a list of measured and predicted phases of these elements, in the same method. Most of those were relaxed by a learned potential and then loosely by DFT, which in a few left the potential's cell as it was.", "The energies of the metals with a U, and of O₂, F₂ and Cl₂, each have a shift that is fitted to measured formation enthalpies.", "A label such as O1 counts that element's sites, in the structure's order.", "The formation energy is relative to double hcp La, Ti's fitted energy, V's fitted energy and O₂'s fitted energy.", "Our list of phases has no other structure of this formula, so none was compared.", "In our tests on oxides, the gap in r²SCAN with a U missed measured ones by 0.5 eV on average, and was about as often too wide as too narrow.", "r²SCAN+U can choose the wrong magnetic order, or give one to a crystal that really has none."], "caution": "Some of these results are doubtful; see the notes after them.", "values": {"formation_energy_eV_per_atom": -3.455, "energy_above_hull_meV_per_atom": 0, "band_gap_eV": 1.03, "gap_is_direct": false, "least_direct_gap_eV": 1.08, "density_g_per_cm3": 6.32, "volume_Å3_per_atom": 12.43, "magnetic_order": "antiferromagnetic", "kind_of_order_is_decided_in_this_method": true, "net_moment_μB_per_formula_unit": 0.0, "dimensions_of_bonding": 3, "is_polar": false, "nearest_neighbours_Å": {"Ti–O": 1.97, "V–O": 2.09, "La–O": 2.41}, "neighbours": {"La": "8 O at 2.41 to 2.79 Å [2 more O at 3.19 to 3.21 Å]", "Ti": "6 O (4 at 1.97 and 2 at 1.98 Å) [TiO₆ octahedron]", "V": "6 O (2 at 2.09 and 4 at 2.10 Å) [VO₆ octahedron]", "O1": "1 Ti at 1.98 Å, 1 V at 2.10 Å (Ti–O–V 153°) and 3 La (1 at 2.44, 1 at 2.67 and 1 at 2.79 Å)", "O2": "1 Ti at 1.97 Å, 1 V at 2.10 Å (Ti–O–V 154°) and 3 La (1 at 2.44, 1 at 2.68 and 1 at 2.78 Å)", "O3": "1 Ti at 1.97 Å, 1 V at 2.09 Å (Ti–O–V 154°) and 2 La at 2.41 and 2.53 Å"}, "shortest_distances_of_other_pairs_Å": {"La–V": 3.26, "La–Ti": 3.27, "La–La": 3.91, "Ti–V": 3.95}, "lowest_mixture_of_other_formulas": [{"formula": "La2Ti2O7", "space_group": "P2_1", "share_of_atoms": 0.367, "formation_energy_eV_per_atom": -3.661, "structure_is_from": "the Materials Project"}, {"formula": "LaVO3", "space_group": "Pnma", "share_of_atoms": 0.333, "formation_energy_eV_per_atom": -3.264}, {"formula": "La2TiO5", "space_group": "Pnma", "share_of_atoms": 0.267, "formation_energy_eV_per_atom": -3.719, "structure_is_from": "the Materials Project"}, {"formula": "V", "share_of_atoms": 0.033}], "energy_above_that_mixture_meV_per_atom": -33}, "structure": {"cell": {"a": 5.577, "b": 5.636, "c": 9.668, "beta": 125.15}, "sites": [["La", "4e", 0.2431, 0.0389, 0.7506], ["Ti", "2a", 0, 0, 0], ["V", "2d", 0.5, 0, 0.5], ["O", "4e", 0.1579, 0.2184, 0.4562], ["O", "4e", 0.2396, 0.7032, 0.4586], ["O", "4e", 0.3223, 0.0203, 0.2419]], "relaxed_in": "r²SCAN+U (U = 1.4 eV on Ti and 1 eV on V)", "before_relaxation": {"source": "a calculated one from the Alexandria database", "space_group": "P2_1/c", "cell": {"a": 5.602, "b": 5.723, "c": 9.737, "beta": 125.09}, "sites": [["La", "4e", 0.2414, 0.0463, 0.7508], ["Ti", "2a", 0, 0, 0], ["V", "2d", 0.5, 0, 0.5], ["O", "4e", 0.1473, 0.2162, 0.4518], ["O", "4e", 0.2403, 0.6971, 0.4558], ["O", "4e", 0.3281, 0.0262, 0.2404]]}}, "notes_on_the_results": {"notes": ["Through its 8 O, La shares faces with 1 Ti and 1 V, edges with 4 La, 2 Ti and 2 V, and corners with 6 La, 1 Ti and 1 V. Through its 6 O, Ti shares faces with 2 La, edges with 4 La, and corners with 2 La and 6 V. Through its 6 O, V shares faces with 2 La, edges with 4 La, and corners with 2 La and 6 Ti.", "The relaxed crystal is itself among the listed phases, one from Alexandria.", "The lowest calculated mixture of competing phases rests on the fitted energy of V, with which that metal's compounds are usually off by 0.1 eV for each of its atoms, and seldom by over 0.3. Alloys and other metal-rich compounds of V are left out in r²SCAN+U, and one of them might lower the mixture.", "Occupations of the d shells' natural orbitals, out of 1 for each spin, with U = 1.4 eV on Ti and 1 eV on V: Ti, majority 0.29 × 2, 0.22, 0.19, 0.17 and minority 0.29, 0.28, 0.19, 0.17, 0.15; V, majority 0.93, 0.92, 0.89, 0.17 × 2 and minority 0.15 × 2, 0.06, 0.05 × 2.", "The band gap is indirect, from the zone-boundary point k = (0.5, 0.5, 0) to the zone-boundary point k = (0.5, 0, 0). The least direct gap lies at the zone-boundary point k = (0.5, 0, 0). Here k is in the reciprocal axes of the conventional cell."]}, "run_times": {"relaxation_and_ground_state": ["The learned potential PET-OMat, first guess at the structure, which DFT may not use (20 atoms): 11 s on 4 vCPUs (AMD EPYC).", "r²SCAN+U single point, 2 runs (20 atoms): 16 s (60 k-points, light settings) and 24 s (36 k-points, spin-polarised) on 4 vCPUs (AMD EPYC).", "r²SCAN+U single point, 13 runs (spin-polarised): from 10 s (20 atoms, 64 k-points, light settings) to 55 s (40 atoms, 32 k-points, light settings) on 16 vCPUs, summing to 4.9 min.", "r²SCAN+U relaxation, 2 runs (20 atoms, spin-polarised): 15 s (72 k-points, 2 steps) and 21 s (36 k-points, 5 steps) on 16 vCPUs (AMD EPYC).", "r²SCAN+U single point with band energies, 2 runs (20 atoms, 150 k-points, spin-polarised): 41 s (bands at 86 k-points) and 52 s (bands at 146 k-points) on 16 vCPUs (AMD EPYC).", "Together these used 1.9 vCPU-hours."]}}